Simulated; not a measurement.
{"formula": "Gd6Ni2Sn", "space_group": "Immm", "property": "Bader charges", "method": {"name": "r²SCAN, with Bader's analysis of the density", "program": "our DFT code", "known_error": "In our tests on over 100 crystals, our DFT code's and VASP's mean charges of an element differed by 0.01 e in the median, and by about 0.3 e at most, in perchlorates, where our DFT code's match a calculation with all the electrons."}, "notes": ["Sites are numbered by element in the order of the structure's list, and are given only where an element's atoms differ by 0.05 e or more.", "A Bader charge is not an oxidation state: in a salt it's usually smaller, and in an alloy it also counts how the atoms share the space.", "Our own script averages the atoms' charges, and gives any maximum of the density on a bond between two like atoms of a non-metal or metalloid to those atoms.", "Electrons between the atoms, as in an electride, count as an atom's unless the density has a maximum there.", "The values leave out spin–orbit coupling.", "The remaining notes are on the crystal's structure and ground state.", "r²SCAN can choose the wrong magnetic order in a metal."], "structure": {"cell": {"a": 9.318, "b": 9.632, "c": 10.489}, "sites": [["Gd", "8l", 0, 0.3009, 0.2329], ["Gd", "8m", 0.1894, 0, 0.1718], ["Gd", "8n", 0.2971, 0.3132, 0], ["Ni", "4g", 0, 0.1496, 0], ["Ni", "4i", 0, 0, 0.3794], ["Sn", "2b", 0, 0.5, 0.5], ["Sn", "2d", 0.5, 0, 0.5]], "relaxed_in": "r²SCAN", "starting_structure": "a calculated one from the Open Quantum Materials Database"}, "values": {"mean_charges_e": {"Gd": 0.9, "Ni": -1.69, "Sn": -1.99}, "charges_of_unlike_sites_e": {"Gd1": 0.73, "Gd2": 0.94, "Gd3": 1.02, "Ni1": -1.64, "Ni2": -1.75, "Sn1": -2.1, "Sn2": -1.87}, "mean_basin_volumes_Å3": {"Gd": 24.3, "Ni": 24.5, "Sn": 40.7}}, "ground_state": {"method": "r²SCAN", "program": "our DFT code", "energy_above_hull_meV_per_atom": 37, "magnetic_order": "antiferromagnetic"}, "run_times": {"this_property": ["Our DFT code, r²SCAN single point with Bader charges (36 atoms, 96 k-points, spin-polarised): 6.4 min on 16 vCPUs (AMD EPYC)."]}}